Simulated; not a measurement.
{"material": "Au(111) on AlN(11−20) (wurtzite structure)", "family": "metal films on covalent crystals", "design": {"metal": "Au(111)", "substrate": "AlN(11-20)"}, "interface": "Au(111) on AlN(11−20) (wurtzite structure)", "metal_structure": "fcc", "model": "A clean film on a clean face, at 0 K. It is strained to a common cell with at least six of its atoms to a layer, and never to a smaller one or a multiple of that, even where the two lattices match, so it usually meets the face at many different sites. The work of adhesion is the work to part them, or twice the metal's surface energy if that is less. The contact angle follows from it by the Young–Dupré equation.", "method": "r²SCAN+rVV10 with PAW at 450 eV, in the DFT code. The learned potential PET-MAD searched for the face's reconstruction and the film's placing, and DFT relaxed the lowest that it found, with the ceramic's lower half held and the film's outer layers rigid. There is no dipole correction. Each material's crystal and surface energy, and an insulator's band edges, were calculated once beforehand, and aren't among this design's timed runs.", "check_against_measurements": {"summary": "This method failed its check. The work of adhesion was compared with published wetting, mostly read at second hand. Nearly all is of liquid drops, whose works were divided by 0.78, the median ratio of the liquids' measured tensions to the calculated surface energies. On 27 pairs, changes were 0.65 J/m² off, where 0.45 was allowed and predicting none gives 0.61, and the values were 0.7 J/m² too high on average, perhaps because the measured faces were oxidised. Changes of metal on one crystal were 0.44 off, against 0.70, and changes of crystal 0.92, against 0.36. The angle was not scored, and the height and the barrier are unchecked. Only six of the listed crystals were compared, and no film of Sb, Bi or a compound.", "properties": {}}, "work_of_adhesion_J_per_m2": 1.44, "work_to_part_J_per_m2": 1.44, "work_to_part_before_sides_relax_J_per_m2": 1.94, "work_to_part_by_PET_MAD_J_per_m2": 0.93, "given_back_as_sides_relax_J_per_m2": {"film": 0.17, "ceramic": 0.33}, "contact_angle_degrees": 80, "metal_surface_energy_J_per_m2": 1.22, "ceramic_surface_energy_mean_of_both_faces_J_per_m2": 2.71, "first_layer_above_highest_ceramic_atom_angstrom": 2.17, "first_layer_to_nearest_ceramic_atom": {"Au–Al": {"least_angstrom": 2.53, "mean_angstrom": 2.73, "film_atoms": 14, "film_atoms_near_the_least": 12, "near_means_within_angstrom": 0.35}, "Au–N": {"least_angstrom": 2.25, "mean_angstrom": 2.73, "film_atoms": 14, "film_atoms_near_the_least": 8, "near_means_within_angstrom": 0.35}}, "in_the_top_angstrom_of_a_cell_of_the_bare_face": "2 N and 2 Al", "area_angstrom2": 106.9, "film_principal_strains": [0.0593, -0.0098], "angle_as_laid_between_film_shortest_in_plane_bond_and_face_shortest_repeat_degrees": 31.7, "k_mesh": [5, 1, 1], "electron_barrier_with_HSE06_edges_eV": 3.22, "ceramic_HSE06_gap_on_its_mesh_eV": 5.63, "barrier_range_over_the_middle_atoms_eV": 0.12, "barrier_definition": "The bulk's HSE06 conduction edge, lined up on the electrostatic potential at the slab's middle atoms, less the slab's r²SCAN+rVV10 Fermi level. The range is the span of those atoms' line-ups. That span is between single sites of a thin, relaxed slab, and isn't the mean's error. In 173 test designs the innermost atoms alone moved the mean by at most about 0.25 eV.", "bulk_HSE06_and_r2SCAN_edges_seconds_on_16_CPUs": 20, "structure_relaxed_by_PET_MAD": {"cell_angstrom": [[0.0, 4.973, 0.0], [-21.498, 0.0, 0.0], [0.0, 0.0, 28.014]], "elements": ["Al", "Al", "Al", "Al", "Al", "Al", "Al", "Al", "N", "N", "N", "N", "N", "N", "N", "N", "Al", "Al", "Al", "Al", "N", "N", "N", "N", "Al", "Al", "Al", "Al", "N", "N", "N", "N", "Al", "Al", "Al", "Al", "N", "N", "N", "N", "Al", "Al", "Al", "Al", "N", "N", "N", "N", "Al", "Al", "Al", "Al", "Al", "Al", "Al", "Al", "N", "N", "N", "N", "N", "N", "N", "N", "Al", "Al", "Al", "Al", "Al", "Al", "Al", "Al", "N", "N", "N", "N", "N", "N", "N", "N", "Al", "Al", "Al", "Al", "N", "N", "N", "N", "Al", "Al", "Al", "Al", "N", "N", "N", "N", "Au", "Au", "Au", "Au", "Au", "Au", "Au", "Au", "Au", "Au", "Au", "Au", "Au", "Au", "Au", "Au", "Au", "Au", "Au", "Au", "Au", "Au", "Au", "Au", "Au", "Au", "Au", "Au", "Au", "Au", "Au", "Au", "Au", "Au", "Au", "Au", "Au", "Au", "Au", "Au", "Au", "Au", "Au", "Au", "Au", "Au", "Au", "Au", "Au", "Au", "Au", "Au", "Au", "Au", "Au", "Au"], "positions_angstrom": [[-0.736, 4.888, 5.665], [-6.111, 4.888, 5.665], [-11.485, 4.888, 5.665], [-16.86, 4.888, 5.665], [-4.64, 2.401, 5.665], [-10.015, 2.401, 5.665], [-15.389, 2.401, 5.665], [-20.764, 2.401, 5.665], [-0.895, 3.124, 5.5], [-6.269, 3.124, 5.5], [-11.644, 3.124, 5.5], [-17.018, 3.124, 5.5], [-4.481, 0.638, 5.5], [-9.856, 0.638, 5.5], [-15.23, 0.638, 5.5], [-20.605, 0.638, 5.5], [-3.575, 0.017, 6.987], [-8.949, 0.017, 6.987], [-14.324, 0.017, 6.987], [-19.698, 0.017, 6.987], [-3.582, 3.092, 7.018], [-8.956, 3.092, 7.018], [-14.33, 3.092, 7.018], [-19.705, 3.092, 7.018], [-1.8, 2.504, 6.987], [-7.175, 2.504, 6.987], [-12.549, 2.504, 6.987], [-17.924, 2.504, 6.987], [-1.794, 0.606, 7.019], [-7.168, 0.606, 7.019], [-12.542, 0.606, 7.019], [-17.917, 0.606, 7.019], [-0.896, 0.004, 8.59], [-6.27, 0.004, 8.59], [-11.645, 0.004, 8.59], [-17.019, 0.004, 8.59], [-0.896, 3.078, 8.59], [-6.27, 3.078, 8.59], [-11.645, 3.078, 8.59], [-17.019, 3.078, 8.59], [-4.479, 2.49, 8.59], [-9.853, 2.49, 8.59], [-15.228, 2.49, 8.59], [-20.602, 2.49, 8.59], [-4.479, 0.592, 8.59], [-9.853, 0.592, 8.59], [-15.228, 0.592, 8.59], [-20.602, 0.592, 8.59], [-3.577, -0.005, 10.125], [-8.95, 0.002, 10.139], [-14.337, 0.009, 10.148], [-19.706, 0.001, 10.127], [-1.796, 2.482, 10.125], [-7.164, 2.487, 10.127], [-12.534, 2.495, 10.147], [-17.92, 2.49, 10.14], [-3.575, 3.075, 10.126], [-8.951, 3.076, 10.143], [-14.337, 3.079, 10.154], [-19.717, 3.077, 10.143], [-1.798, 0.589, 10.127], [-7.153, 0.59, 10.144], [-12.534, 0.592, 10.154], [-17.919, 0.591, 10.144], [-0.906, -0.014, 11.67], [-6.222, -0.01, 11.684], [-11.618, 0.008, 11.723], [-17.049, 0.004, 11.734], [-4.465, 2.473, 11.671], [-9.819, 2.489, 11.734], [-15.25, 2.495, 11.724], [-20.646, 2.477, 11.684], [-0.926, 3.077, 11.709], [-6.217, 3.084, 11.66], [-11.593, 3.095, 11.708], [-17.033, 3.09, 11.722], [-4.444, 0.59, 11.71], [-9.834, 0.602, 11.722], [-15.275, 0.609, 11.71], [-20.652, 0.599, 11.66], [-3.513, 4.932, 13.202], [-8.848, 4.954, 13.179], [-14.31, 4.969, 13.175], [-19.761, 4.94, 13.152], [-3.596, 3.096, 13.195], [-8.815, 3.122, 13.173], [-14.272, 3.138, 13.166], [-19.749, 3.112, 13.176], [-1.858, 2.446, 13.201], [-7.11, 2.452, 13.151], [-12.56, 2.482, 13.171], [-18.021, 2.471, 13.18], [-1.773, 0.608, 13.195], [-7.12, 0.624, 13.177], [-12.597, 0.651, 13.165], [-18.057, 0.639, 13.171], [-1.862, 7.938, 15.715], [-0.394, 5.279, 15.026], [-4.982, 7.766, 15.026], [-3.491, 5.462, 15.718], [-8.283, 7.978, 15.474], [-6.402, 5.266, 15.296], [-11.192, 7.987, 15.423], [-9.708, 5.534, 15.538], [-14.275, 7.944, 15.454], [-12.569, 5.46, 15.449], [-17.134, 8.019, 15.533], [-15.648, 5.498, 15.43], [-20.455, 7.75, 15.297], [-18.554, 5.493, 15.468], [-1.818, 4.798, 17.878], [-0.218, 7.229, 17.8], [-5.122, 4.745, 17.804], [-3.522, 7.286, 17.885], [-8.031, 4.762, 17.791], [-6.478, 7.26, 17.484], [-11.151, 4.726, 17.861], [-9.584, 7.238, 17.881], [-14.153, 4.706, 17.79], [-12.682, 7.192, 17.787], [-17.259, 4.752, 17.879], [-15.689, 7.214, 17.861], [-20.361, 4.771, 17.478], [-18.807, 7.247, 17.789], [-1.903, 6.469, 20.146], [-0.368, 3.982, 20.146], [-4.974, 6.469, 20.146], [-3.439, 3.982, 20.146], [-8.045, 6.469, 20.146], [-6.51, 3.982, 20.146], [-11.116, 6.469, 20.146], [-9.581, 3.982, 20.146], [-14.188, 6.469, 20.146], [-12.652, 3.982, 20.146], [-17.259, 6.469, 20.146], [-15.723, 3.982, 20.146], [-20.33, 6.469, 20.146], [-18.794, 3.982, 20.146], [-1.903, 8.126, 22.514], [-0.368, 5.64, 22.514], [-4.974, 8.126, 22.514], [-3.439, 5.64, 22.514], [-8.045, 8.126, 22.514], [-6.51, 5.64, 22.514], [-11.116, 8.126, 22.514], [-9.581, 5.64, 22.514], [-14.188, 8.126, 22.514], [-12.652, 5.64, 22.514], [-17.259, 8.126, 22.514], [-15.723, 5.64, 22.514], [-20.33, 8.126, 22.514], [-18.794, 5.64, 22.514]]}, "structure_relaxed_by_DFT": {"cell_angstrom": [[0.0, 4.973, 0.0], [-21.498, 0.0, 0.0], [0.0, 0.0, 28.014]], "elements": ["Al", "Al", "Al", "Al", "Al", "Al", "Al", "Al", "N", "N", "N", "N", "N", "N", "N", "N", "Al", "Al", "Al", "Al", "N", "N", "N", "N", "Al", "Al", "Al", "Al", "N", "N", "N", "N", "Al", "Al", "Al", "Al", "N", "N", "N", "N", "Al", "Al", "Al", "Al", "N", "N", "N", "N", "Al", "Al", "Al", "Al", "Al", "Al", "Al", "Al", "N", "N", "N", "N", "N", "N", "N", "N", "Al", "Al", "Al", "Al", "Al", "Al", "Al", "Al", "N", "N", "N", "N", "N", "N", "N", "N", "Al", "Al", "Al", "Al", "N", "N", "N", "N", "Al", "Al", "Al", "Al", "N", "N", "N", "N", "Au", "Au", "Au", "Au", "Au", "Au", "Au", "Au", "Au", "Au", "Au", "Au", "Au", "Au", "Au", "Au", "Au", "Au", "Au", "Au", "Au", "Au", "Au", "Au", "Au", "Au", "Au", "Au", "Au", "Au", "Au", "Au", "Au", "Au", "Au", "Au", "Au", "Au", "Au", "Au", "Au", "Au", "Au", "Au", "Au", "Au", "Au", "Au", "Au", "Au", "Au", "Au", "Au", "Au", "Au", "Au"], "positions_angstrom": [[-0.736, 4.888, 5.665], [-6.111, 4.888, 5.665], [-11.485, 4.888, 5.665], [-16.86, 4.888, 5.665], [-4.64, 2.401, 5.665], [-10.015, 2.401, 5.665], [-15.389, 2.401, 5.665], [-20.764, 2.401, 5.665], [-0.895, 3.124, 5.5], [-6.269, 3.124, 5.5], [-11.644, 3.124, 5.5], [-17.018, 3.124, 5.5], [-4.481, 0.638, 5.5], [-9.856, 0.638, 5.5], [-15.23, 0.638, 5.5], [-20.605, 0.638, 5.5], [-3.575, 0.017, 6.987], [-8.949, 0.017, 6.987], [-14.324, 0.017, 6.987], [-19.698, 0.017, 6.987], [-3.582, 3.092, 7.018], [-8.956, 3.092, 7.018], [-14.33, 3.092, 7.018], [-19.705, 3.092, 7.018], [-1.8, 2.504, 6.987], [-7.175, 2.504, 6.987], [-12.549, 2.504, 6.987], [-17.924, 2.504, 6.987], [-1.794, 0.606, 7.019], [-7.168, 0.606, 7.019], [-12.542, 0.606, 7.019], [-17.917, 0.606, 7.019], [-0.896, 0.004, 8.59], [-6.27, 0.004, 8.59], [-11.645, 0.004, 8.59], [-17.019, 0.004, 8.59], [-0.896, 3.078, 8.59], [-6.27, 3.078, 8.59], [-11.645, 3.078, 8.59], [-17.019, 3.078, 8.59], [-4.479, 2.49, 8.59], [-9.853, 2.49, 8.59], [-15.228, 2.49, 8.59], [-20.602, 2.49, 8.59], [-4.479, 0.592, 8.59], [-9.853, 0.592, 8.59], [-15.228, 0.592, 8.59], [-20.602, 0.592, 8.59], [-3.578, -0.006, 10.123], [-8.951, 0.003, 10.14], [-14.338, 0.009, 10.148], [-19.707, 0.002, 10.126], [-1.795, 2.48, 10.123], [-7.165, 2.488, 10.126], [-12.534, 2.495, 10.148], [-17.92, 2.489, 10.141], [-3.571, 3.076, 10.113], [-8.949, 3.078, 10.133], [-14.336, 3.08, 10.147], [-19.716, 3.078, 10.136], [-1.803, 0.59, 10.113], [-7.156, 0.592, 10.136], [-12.535, 0.594, 10.147], [-17.922, 0.592, 10.134], [-0.913, -0.012, 11.658], [-6.224, -0.007, 11.677], [-11.618, 0.013, 11.719], [-17.06, 0.009, 11.73], [-4.459, 2.474, 11.658], [-9.81, 2.495, 11.729], [-15.251, 2.499, 11.72], [-20.646, 2.479, 11.678], [-0.927, 3.078, 11.697], [-6.21, 3.087, 11.639], [-11.585, 3.1, 11.692], [-17.037, 3.094, 11.714], [-4.446, 0.592, 11.696], [-9.833, 0.608, 11.714], [-15.285, 0.613, 11.693], [-20.661, 0.601, 11.64], [-3.513, 4.935, 13.196], [-8.847, 4.973, 13.188], [-14.325, 4.981, 13.17], [-19.799, 4.95, 13.159], [-3.594, 3.104, 13.16], [-8.776, 3.142, 13.129], [-14.256, 3.152, 13.135], [-19.755, 3.12, 13.165], [-1.86, 2.449, 13.197], [-7.071, 2.463, 13.158], [-12.543, 2.494, 13.171], [-18.021, 2.488, 13.19], [-1.78, 0.617, 13.16], [-7.113, 0.634, 13.164], [-12.613, 0.665, 13.135], [-18.096, 0.656, 13.128], [-1.885, 7.927, 15.694], [-0.362, 5.216, 14.964], [-5.003, 7.71, 14.97], [-3.478, 5.444, 15.691], [-8.379, 8.007, 15.424], [-6.35, 5.184, 15.237], [-11.247, 7.965, 15.373], [-9.743, 5.543, 15.48], [-14.27, 7.91, 15.412], [-12.586, 5.423, 15.41], [-17.115, 8.03, 15.479], [-15.611, 5.48, 15.378], [-20.517, 7.66, 15.235], [-18.477, 5.52, 15.419], [-1.814, 4.821, 17.8], [-0.199, 7.23, 17.744], [-5.158, 4.744, 17.74], [-3.546, 7.309, 17.801], [-8.063, 4.776, 17.708], [-6.509, 7.253, 17.358], [-11.151, 4.708, 17.783], [-9.601, 7.236, 17.799], [-14.159, 4.695, 17.721], [-12.691, 7.18, 17.72], [-17.252, 4.75, 17.798], [-15.701, 7.197, 17.783], [-20.35, 4.766, 17.347], [-18.79, 7.261, 17.706], [-1.904, 6.477, 20.022], [-0.369, 3.99, 20.022], [-4.976, 6.477, 20.022], [-3.44, 3.99, 20.022], [-8.047, 6.477, 20.022], [-6.511, 3.99, 20.022], [-11.118, 6.477, 20.022], [-9.582, 3.99, 20.022], [-14.189, 6.477, 20.022], [-12.653, 3.99, 20.022], [-17.26, 6.477, 20.022], [-15.724, 3.99, 20.022], [-20.331, 6.477, 20.022], [-18.796, 3.99, 20.022], [-1.904, 8.134, 22.389], [-0.369, 5.648, 22.389], [-4.976, 8.134, 22.389], [-3.44, 5.648, 22.389], [-8.047, 8.134, 22.389], [-6.511, 5.648, 22.389], [-11.118, 8.134, 22.389], [-9.582, 5.648, 22.389], [-14.189, 8.134, 22.389], [-12.653, 5.648, 22.389], [-17.26, 8.134, 22.389], [-15.724, 5.648, 22.389], [-20.331, 8.134, 22.389], [-18.796, 5.648, 22.389]]}, "run_times": ["search of a film's placings with PET-MAD (152 atoms): 70 s on 16 vCPUs (Intel Xeon).", "r²SCAN+rVV10 relaxation of a slab, 5 runs (56 to 152 atoms): 46 to 337 s each on 16 vCPUs (AMD EPYC).", "r²SCAN+rVV10 levels of a slab (152 atoms): 97 s on 16 vCPUs (AMD EPYC)."]}